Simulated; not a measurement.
{"molecule": "Hf(SH)", "what": "How (sulfanyl)hafnium ionises, takes up an electron and breaks into ions, in the gas", "formula": "HHfS", "ligands": {"SH": "sulfanyl"}, "about": "Each species is calculated as one molecule in vacuum, in its lowest form found. Molecules are chosen to fill series, and some have never been made.", "series": ["The ions of M(SH), in the gas", "The ions of HfX, in the gas", "The ions of Hf(SH)ₙ, in the gas", "Ions by the loss of SH from M(SH), in the gas", "Ions by the loss of X from HfX, in the gas", "Ions by the loss of SH from Hf(SH)ₙ, in the gas"], "method": {"program": "PySCF 2.15.1, with density fitting. Our own code converges most of its orbitals, by direct minimisation, moves the atoms, and does some of its sums in a faster order.", "structures": "Relaxed in ωB97X-D3(BJ) and def2-TZVP (def2-SVP on C and H past 12 atoms), with core potentials beyond Kr, and with diffuse s and p functions for an anion. Differences of its forces gave the harmonic vibrations. Hirshfeld's charges and spins rest on spherical, spin-restricted Hartree–Fock atoms in their ground configurations, with fractional fillings.", "search": "A neutral's shapes, conformers and spins were searched with the learned potential OrbMol-v2, and then with DFT. Each ion was relaxed in its likely spins, first in def2-SVP, from the neutral's structure, from forms that the potential proposed and, with up to 8 atoms, from stretched and bent ones. It's the lowest form that any start reached, even if its bonds changed. Other isomers weren't searched for, and may lie lower.", "energies": "Differences of single points on those structures, with all electrons and scalar relativity (X2C), in x2c-TZVPPall with diffuse s, p and d functions (on H, x2c-TZVPall with a diffuse s). Each electronic state is the lowest found in ωB97X-D3(BJ), and the other methods start from it. Open shells are unrestricted, and so is a singlet where that was found to lower it. The main method is ωB97M-V, whose VV10 term is added after convergence, and B2GP-PLYP is a double hybrid. Each species has the spin that is lowest in ωB97M-V, unless all three other functionals put another lower. PBE0, and r²SCAN more so, tend to spread a hole or an extra electron too widely, which makes such ions too stable. An anion counts only if it holds its electron, in ωB97M-V and at its own structure, since the energy of one that doesn't depends on the basis.", "CCSD(T)": "On BHandHLYP's determinant of the same state, in x2c-QZVPPall with diffuse s to f functions (on H, x2c-TZVPPall with diffuse s and p). The empty orbitals are cut to the natural ones with fillings over about 10⁻⁴, and MP2 adds the rest. The valence is correlated, with the outer core of groups 1 to 12 and the filled d shell of groups 13 and 14. It isn't extrapolated to a complete basis.", "shared_terms": "Every method's value includes the same spin–orbit shift, from two-component X2C with Boettger's screening, in a split-valence basis, with 30% exact and 70% non-collinear Slater exchange, whose spin part is scaled where a transition metal's spin would otherwise change. In tests that scaling itself lowered a state by up to 0.14 eV (2% of an ionisation energy), and which states had it isn't recorded. The shift can also miss much of a degenerate level's lowering, which matters most in small radicals of heavy metals. Adiabatic values and thresholds are for 0 K, with the same unscaled zero-point energies. Vertical ones have none. An affinity is positive where the anion lies below the neutral.", "neutrals_whose_search_was_refined_in_PBE0-D3(BJ)_in_dft": ["SH"]}, "checks_against_measurements": ["On 24 measured vertical ionisation energies of transition metals' compounds (d⁰ and d¹⁰ halides and oxides, metallocenes and two carbonyls), ωB97M-V is off by a mean of 0.22 eV (2.3%), which passes the limit of 5% that was set beforehand, as do its trends. It had no case like this one, so this counts as unchecked.", "On 23 measured adiabatic ionisation energies of transition metals' compounds (small oxides, carbonyls, Cp compounds and three monofluorides), ωB97M-V is off by a mean of 0.22 eV (2.9%), which passes the limit of 5% that was set beforehand, as do its trends. It had no case like this one, so this counts as unchecked.", "On 36 measured adiabatic electron affinities of transition metals' compounds (mostly oxides and carbonyls, with only two halides), ωB97M-V is off by a mean of 0.20 eV (9.8%), which passes the limit of 12% that was set beforehand, as do its trends. It had no case like this one, so this counts as unchecked.", "On 14 measured vertical detachment energies (two thirds of them of metal halides' closed-shell anions), ωB97M-V is off by a mean of 0.13 eV (2.7%), but that is too few to judge. It gave no value for 1 more. Its mean signed error is -2.0%, and its largest is 0.22 eV. Its differences between related molecules are 17% off, and 5 of the 5 that are clearly not zero have the right sign. The other methods' mean errors are PBE0-D3(BJ) 11.1% on 14, r²SCAN-D4 15.0% on 14, B2GP-PLYP-D3(BJ) 5.4% on 14, CCSD(T) 1.2% on 14.", "On 16 measured thresholds of dissociative ionisation (of halomethanes, three hydrides and three carbonyls), ωB97M-V is off by a mean of 0.25 eV (2.1%), which passes the limit of 3% that was set beforehand, as do its trends. It had no case like this one, so this counts as unchecked.", "Vertical affinities and the other thresholds have no check of their own."], "check_of_the_search": "120 of these molecules, of up to 25 atoms, were drawn at random and calculated again from other starts, with twice the search. Of 63 main-group ones, 59 kept their ionisation energies and adiabatic affinity within 0.05 eV (about 0.5% of an ionisation energy), and in 1 a value changed by over 0.2 eV or only one search found the ion. Of 57 with a transition metal, 54 kept their ionisation energies and adiabatic affinity within 0.05 eV (about 0.5% of an ionisation energy), and in none a value changed by over 0.2 eV or only one search found the ion.", "check_in_a_second_code": "Psi4 1.11 repeated ωB97M-V's single points for 56 small molecules drawn at random, from its own first guess and with no search for the electronic state. Of 99 adiabatic ionisation energies and affinities, 88 agree within 0.02 eV (about 0.2% of an ionisation energy, or 1% of an affinity), and 9 differ by over 0.1 eV. In 8 of those Psi4's total energies are the higher, as they would be if it stopped in a higher state. The median difference is 0.3 meV. ", "doubts": ["One determinant may give only part of the spin–orbit lowering of the free Hf, so thresholds that produce it may be too high.", "One determinant may give only part of the spin–orbit lowering of the free Hf⁺, so thresholds that produce it may be too high.", "Some of these results are doubtful; see the notes after them."], "ionisation": {"vertical_ionisation_energy": {"eV": {"ωB97M-V": 6.78, "PBE0-D3(BJ)": 6.72, "r²SCAN-D4": 6.65, "B2GP-PLYP-D3(BJ)": 6.72, "CCSD(T)": 6.83}, "agreement": "They agree on its sign, and span 0.18 eV (3% of ωB97M-V's).", "of_which_eV": {"spin–orbit": 0.09}}, "adiabatic_ionisation_energy": {"eV": {"ωB97M-V": 6.68, "PBE0-D3(BJ)": 6.63, "r²SCAN-D4": 6.57, "B2GP-PLYP-D3(BJ)": 6.64, "CCSD(T)": 6.75}, "agreement": "They agree on its sign, and span 0.18 eV (3% of ωB97M-V's).", "of_which_eV": {"zero-point": 0.0, "spin–orbit": 0.09}}, "the_ion's_relaxation_from_the_neutral's_structure_in_ωB97M-V_eV": -0.1, "the_orbital_that_is_emptied_in_ωB97M-V": {"percent_on": {"Hf 5d": 77, "Hf 6s": 12, "beyond the free atoms' filled and partly filled shells": 9}, "rms_radius_Å": 1.5, "note": "One of the two states is a broken-symmetry singlet, which can make this orbital too local.", "without_that_electron_it_is_a": "singlet"}}, "attachment": {"vertical_electron_affinity": {"eV": {"ωB97M-V": 0.44, "PBE0-D3(BJ)": 0.66, "r²SCAN-D4": 0.74, "B2GP-PLYP-D3(BJ)": 0.51, "CCSD(T)": 0.55}, "agreement": "They agree on its sign, and span 0.30 eV (68% of ωB97M-V's).", "of_which_eV": {"spin–orbit": -0.01}}, "adiabatic_electron_affinity": {"the_ion_is": "rearranged", "eV": {"ωB97M-V": 2.66, "PBE0-D3(BJ)": 2.71, "r²SCAN-D4": 2.89, "B2GP-PLYP-D3(BJ)": 2.83, "CCSD(T)": 2.94}, "agreement": "They agree on its sign, and span 0.28 eV (11% of ωB97M-V's).", "of_which_eV": {"zero-point": 0.07, "spin–orbit": -0.12}}, "anion's_vertical_detachment_energy": {"the_ion_is": "rearranged", "eV": {"ωB97M-V": 1.94, "PBE0-D3(BJ)": 1.75, "r²SCAN-D4": 1.8, "B2GP-PLYP-D3(BJ)": 1.83, "CCSD(T)": 2.08}, "agreement": "They agree on its sign, and span 0.33 eV (17% of ωB97M-V's).", "of_which_eV": {"spin–orbit": 0.06}}, "the_ion's_relaxation_from_the_neutral's_structure_in_ωB97M-V_eV": -2.27, "the_extra_electron's_orbital_in_the_relaxed_anion_in_ωB97M-V": {"percent_on": {"Hf 6s": 49, "Hf 5d": 31, "H 1s": 4, "beyond the free atoms' filled and partly filled shells": 11}, "rms_radius_Å": 2.0, "without_that_electron_it_is_a": "doublet"}, "notes": ["Hf(SH)⁻ has 1 stretched or broken S–H bond (3.62 Å) and 1 new Hf–H contact at a bonding distance (1.92 Å).", "A spectrum is unlikely to show the adiabatic value, since that form is so unlike the neutral, and a barrier may lie between them.", "In the search's def2-SVP, the lowest form with the neutral's bonds is a triplet 2.1 eV higher, which may not be a minimum."]}, "breaking": {"a_threshold_is": "The least energy that an electron has to bring, for two parts at rest in their lowest forms. An ion can appear later than that, since no barrier or rate of breaking is calculated, and attachment happens only at the molecule's resonances, which aren't calculated either. A negative threshold means that the step gives out energy. To break a bond into neutrals or an ion pair, an electron usually has to excite the molecule first, which can take several eV more than the energy given. Only the breaks that are listed were calculated, and another, such as one within a ligand or the loss of H2 or HX, may need less.", "breaks": [{"parts": [{"species": "Hf", "name": "hafnium atom", "spins": {"Hf": "triplet", "Hf⁺": "doublet"}, "in_ωB97M-V_eV": {"adiabatic ionisation energy": 6.46}, "notes": ["No form of Hf⁻ was found that holds its electron and lies less than 1 eV above Hf, in ωB97X-D3(BJ) and without zero-point energy."]}, {"species": "SH", "name": "sulfanyl radical", "spins": {"SH": "doublet", "SH⁺": "triplet", "SH⁻": "singlet"}, "in_ωB97M-V_eV": {"adiabatic ionisation energy": 10.39, "adiabatic electron affinity": 2.27}}], "thresholds": [{"bond dissociation energy at 0 K": "Hf(SH) → Hf + SH", "eV": {"ωB97M-V": 3.76, "PBE0-D3(BJ)": 3.79, "r²SCAN-D4": 3.83, "B2GP-PLYP-D3(BJ)": 3.8, "CCSD(T)": 3.81}, "agreement": "They agree on its sign, and span 0.07 eV (2% of ωB97M-V's).", "of_which_eV": {"zero-point": -0.04, "spin–orbit": -0.02}}, {"dissociative ionisation": "e⁻ + Hf(SH) → Hf⁺ + SH + 2 e⁻", "eV": {"ωB97M-V": 10.22, "PBE0-D3(BJ)": 10.36, "r²SCAN-D4": 10.37, "B2GP-PLYP-D3(BJ)": 10.29, "CCSD(T)": 10.24}, "agreement": "They agree on its sign, and span 0.15 eV (1% of ωB97M-V's).", "of_which_eV": {"zero-point": -0.04, "spin–orbit": -0.2}, "dissociation_energy_of_Hf(SH)⁺_into_these_in_ωB97M-V_eV": 3.54}, {"dissociative ionisation": "e⁻ + Hf(SH) → Hf + SH⁺ + 2 e⁻", "eV": {"ωB97M-V": 14.15, "PBE0-D3(BJ)": 14.14, "r²SCAN-D4": 14.2, "B2GP-PLYP-D3(BJ)": 14.09, "CCSD(T)": 14.15}, "agreement": "They agree on its sign, and span 0.11 eV (1% of ωB97M-V's).", "of_which_eV": {"zero-point": -0.05, "spin–orbit": 0.01}, "dissociation_energy_of_Hf(SH)⁺_into_these_in_ωB97M-V_eV": 7.47}, {"dissociative attachment": "e⁻ + Hf(SH) → Hf + SH⁻", "eV": {"ωB97M-V": 1.49, "PBE0-D3(BJ)": 1.6, "r²SCAN-D4": 1.62, "B2GP-PLYP-D3(BJ)": 1.62, "CCSD(T)": 1.56}, "agreement": "They agree on its sign, and span 0.13 eV (9% of ωB97M-V's).", "of_which_eV": {"zero-point": -0.05, "spin–orbit": 0.01}, "dissociation_energy_of_Hf(SH)⁻_into_these_in_ωB97M-V_eV": 4.16}, {"ion pair": "e⁻ + Hf(SH) → Hf⁺ + SH⁻ + e⁻", "eV": {"ωB97M-V": 7.95, "PBE0-D3(BJ)": 8.17, "r²SCAN-D4": 8.17, "B2GP-PLYP-D3(BJ)": 8.11, "CCSD(T)": 7.99}, "agreement": "They agree on its sign, and span 0.22 eV (3% of ωB97M-V's).", "of_which_eV": {"zero-point": -0.05, "spin–orbit": -0.17}}]}], "notes": ["In ωB97M-V the lowest dissociative ionisation here is e⁻ + Hf(SH) → Hf⁺ + SH + 2 e⁻, at 10.22 eV. It's the lowest in the other methods too."]}, "structures": [{"species": "Hf(SH)", "spin": "doublet", "⟨S²⟩_in_ωB97M-V": 0.77, "spins_relaxed": ["doublet", "quartet"], "starts_relaxed": {"by the learned potential": 18, "by DFT": 10}, "in_ωB97X-D3(BJ)": {"parts": [{"part": "Hf", "count": 1, "Hirshfeld_charge_e": 0.18, "Hirshfeld_spin": 0.98}, {"part": "SH", "count": 1, "distances_Å": {"Hf–S": 2.388}, "Hirshfeld_charge_e": -0.18, "Hirshfeld_spin": 0.02}], "zero_point_energy_eV": 0.212, "harmonic_wavenumbers_cm⁻¹": "339 436 2649", "atoms_Å": "Hf 0.000 0.000 0.000; S -1.349 1.303 -1.478; H -0.229 1.872 -1.978"}}, {"species": "Hf(SH)⁺", "spin": "singlet", "⟨S²⟩_in_ωB97M-V": 0.34, "spins_relaxed": ["singlet", "triplet"], "electronic_energies_of_other_low_spins_over_this_one_eV": {"triplet": {"ωB97M-V": 0.4, "PBE0-D3(BJ)": 0.16, "r²SCAN-D4": 0.11, "B2GP-PLYP-D3(BJ)": 0.25}}, "starts_relaxed": {"by the learned potential": 28, "by DFT": 10}, "in_ωB97X-D3(BJ)": {"parts": [{"part": "Hf", "count": 1, "Hirshfeld_charge_e": 0.92, "Hirshfeld_spin": -0.01}, {"part": "SH", "count": 1, "distances_Å": {"Hf–S": 2.292}, "Hirshfeld_charge_e": 0.08, "Hirshfeld_spin": 0.01}], "zero_point_energy_eV": 0.212, "harmonic_wavenumbers_cm⁻¹": "315 492 2606", "atoms_Å": "Hf 0.000 0.000 0.000; S -1.320 1.240 -1.404; H -0.178 1.792 -1.897"}}, {"species": "Hf(SH)⁻", "spin": "singlet", "spins_relaxed": ["singlet", "triplet", "quintet"], "starts_relaxed": {"by the learned potential": 42, "by DFT": 12}, "in_ωB97X-D3(BJ)": {"parts": [{"part": "Hf", "count": 1, "Hirshfeld_charge_e": -0.11}, {"part": "SH", "count": 1, "distances_Å": {"Hf–S": 2.242}, "Hirshfeld_charge_e": -0.89}], "zero_point_energy_eV": 0.142, "harmonic_wavenumbers_cm⁻¹": "331 480 1486", "atoms_Å": "Hf 0.000 0.000 0.000; S -0.053 1.752 1.398; H -0.298 -1.783 0.641"}}], "notes_on_the_results": {"doubts": ["In the reference determinant of B2GP-PLYP-D3(BJ), Hf(SH) is a mixture of spins (⟨S²⟩ is 0.94, against 0.75 for a pure doublet), which makes B2GP-PLYP-D3(BJ) less sure.", "In ωB97M-V, Hf(SH)⁺ is a mixture of spins (⟨S²⟩ is 0.34, against 0.00 for a pure singlet), and no energy is corrected for that.", "In ωB97M-V, Hf⁺ is a mixture of spins (⟨S²⟩ is 0.91, against 0.75 for a pure doublet), and no energy is corrected for that.", "In ωB97M-V, Hf(SH)⁺ at the neutral's structure is a mixture of spins (⟨S²⟩ is 0.41, against 0.00 for a pure singlet), and no energy is corrected for that.", "In ωB97M-V the neutral is 0.84 eV lower at the anion's structure than at its own, so it has a lower form."]}, "run_times": ["search over shapes, conformers and spins, with the learned potential OrbMol-v2 (3 atoms): 11 s on 4 vCPUs (AMD EPYC).", "ωB97X-D3(BJ) relaxations of a neutral species, with its vibrations, and its single points in four functionals and with spin–orbit coupling, and its ions at that structure, its Hartree–Fock orbitals and its dipole in small fields, in PySCF, 3 runs (1 to 3 atoms): 40 to 565 s each on 4 vCPUs (AMD EPYC).", "CCSD(T) in a quadruple-zeta basis, in PySCF, 8 runs (1 to 3 atoms): 8 to 314 s each on 4 vCPUs (AMD EPYC, Intel Xeon).", "search over the ions' shapes, conformers and spins, with the learned potential OrbMol-v2 (3 atoms): 19 s on 4 vCPUs (AMD EPYC).", "ωB97X-D3(BJ) relaxations of a cation, with its vibrations, and its single points in four functionals and with spin–orbit coupling, in PySCF, 3 runs (1 to 3 atoms): 25 to 233 s each on 4 vCPUs (AMD EPYC).", "ωB97X-D3(BJ) relaxations of an anion, with its vibrations, and its single points in four functionals and with spin–orbit coupling, in PySCF, 2 runs (2 to 3 atoms): 28 to 550 s each on 4 vCPUs (AMD EPYC).", "ωB97X-D3(BJ) relaxations of an anion, in PySCF (1 atoms): 20 s on 4 vCPUs (AMD EPYC).", "a repeat of two charges' ωB97M-V single points, for the orbital between them, in PySCF (3 atoms): 26 s on 4 vCPUs (AMD EPYC)."]}